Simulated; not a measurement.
{"formula": "YZn2In2", "space_group": "I4/mmm", "property": "electric field gradients and quadrupole couplings", "method": {"name": "r²SCAN", "program": "our DFT code", "known_error": "In our tests on 74 crystals, 83 quadrupole couplings of various elements lay typically 10% from the measured ones, and within 25% four times in five, though small ones can be far off."}, "notes": ["The gradients are for atoms at rest. Vzz is the tensor's principal value of largest size. A coupling is the size of eQVzz/h, for the isotope's tabulated quadrupole moment Q (Stone, IAEA, INDC(NDS)-0833, 2021).", "Spin–orbit coupling is left out, which can move the gradients at and beside In. In our tests it moved some heavy elements' by next to nothing, and Bi's in Bi₂Se₃ by over half."], "caution": "Some of these results are doubtful; see the notes after them.", "structure": {"cell": {"a": 4.298, "c": 11.436}, "sites": [["Y", "2a", 0, 0, 0], ["Zn", "4e", 0, 0, 0.3983], ["In", "4d", 0, 0.5, 0.25]], "relaxed_in": "r²SCAN", "starting_structure": "a calculated one from the Open Quantum Materials Database"}, "values": {"sites": {"Y": {"Vzz_1e21_V_per_m2": 3.96, "asymmetry": 0.0}, "Zn": {"Vzz_1e21_V_per_m2": -2.38, "asymmetry": 0.0, "isotope": "67Zn", "quadrupole_coupling_size_MHz": 7.02, "highest_NQR_line_MHz": 2.11}, "In": {"Vzz_1e21_V_per_m2": -7.94, "asymmetry": 0.0, "Vzz_axis": "along c", "isotope": "115In", "quadrupole_coupling_size_MHz": 148, "highest_NQR_line_MHz": 24.7}}}, "ground_state": {"method": "r²SCAN", "program": "our DFT code", "energy_above_hull_meV_per_atom": 53, "magnetic_order": "none"}, "repeats": [{"of": "a calculation of field gradients", "report": ["Electric field gradients at In, by VASP in r²SCAN, for the crystal at rest. Vzz is the tensor's principal value of largest size, in 10²¹ V/m², and η its asymmetry. C_Q is the size of eQVzz/h, for ¹¹⁵In, which has spin 9/2 and Q = +772 mb. Every atom is held where it was in our DFT code's calculation of the field gradients.", "In: Vzz = −7.02 along c and η = 0, so ¹¹⁵In has C_Q = 131 MHz and its highest NQR line at 21.9 MHz.", "Vzz at other sites: Y +3.73, Zn −2.70.", "Spin–orbit coupling is left out, which can move the gradients at and beside In.", "In our tests in r²SCAN, gradients of over 10²¹ V/m² differed between the two codes by 2.5% in the median, and by 14% or more at one site in ten.", "The number of sites follows from the structure, which the repeat holds, so it isn't checked."]}], "notes_on_the_results": {"notes": ["By Löwdin's projections, In's p orbital along the axis of Vzz holds 1.11 electrons, and the two across it 0.81 each on average. These counts move charge from anions to cations, so they compare only between sites with like neighbours, and to about 0.03 electron. In our tests such counts followed large changes of a gradient, but not always those of about 10%.", "At Y and Zn, a coarser mesh of k-points may change the gradient by up to a quarter, or by 0.04 × 10²¹ V/m² where it is small."]}, "run_times": {"this_property": ["Our DFT code, r²SCAN single point with electric field gradients, 2 runs (5 atoms): 19 s (1,944 k-points) and 30 s (4,000 k-points) on 4 vCPUs (AMD EPYC).", "Our DFT code, r²SCAN single point (5 atoms, 864 k-points): 12 s on 4 vCPUs (AMD EPYC).", "Together these used 4.1 vCPU-minutes."]}}